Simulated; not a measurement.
{"formula": "BaPtZn2", "space_group": "R-3m", "property": "relaxed structure and formation energy", "method": {"name": "r²SCAN", "program": "our DFT code", "known_error": "On alloys and other crystals with few anions or none in our tests, it missed measured formation enthalpies by 0.05 eV per atom and volumes by 1.5% on average. Its competing phases and elements may have used any of our builds. Put on one zero, their energies agreed within 0.13 meV per atom in nine of ten, but about one magnetic run in fifty ended in another state."}, "notes": ["A learned potential took the relaxation's first steps, and DFT finished it. No distortion of lower symmetry was looked for, except any that an order of spins or orbitals brings, so the crystal may be unstable against one.", "The values with spin–orbit coupling rest on a further run, with no atom moved. All the others leave it out. In our tests on six compounds, our DFT code and VASP differed by 0.01 eV per atom on average in the coupling's effect on the formation energy.", "The hull is built from a list of measured and predicted phases of these elements, in the same method. Most of those were relaxed by a learned potential and then loosely by DFT, which in a few left the potential's cell as it was.", "In our tests the cohesive energies of 22 transition metals missed by 0.4 eV per atom on average, and a compound carries its elements' errors in proportion.", "The states at the Fermi level are averaged over about 0.1 eV.", "The formation energy is relative to bcc Ba, fcc Pt and hcp Zn."], "structure": {"cell": {"a": 4.398, "c": 17.067}, "sites": [["Ba", "3a", 0, 0, 0], ["Pt", "3b", 0, 0, 0.5], ["Zn", "6c", 0, 0, 0.1936]], "relaxed_in": "r²SCAN", "before_relaxation": {"source": "a calculated one from the Alexandria database", "space_group": "R-3m", "cell": {"a": 4.429, "c": 17.306}, "sites": [["Ba", "3a", 0, 0, 0], ["Pt", "3b", 0, 0, 0.5], ["Zn", "6c", 0, 0, 0.1963]]}}, "values": {"formation_energy_eV_per_atom": -0.588, "energy_above_hull_meV_per_atom": 13, "cohesive_energy_eV_per_atom": 3.25, "band_gap_eV": 0.0, "states_at_fermi_level_per_eV_per_atom": 0.46, "unenhanced_sommerfeld_coefficient_mJ_per_K2_per_mol_of_atoms": 1.08, "density_g_per_cm3": 8.07, "volume_Å3_per_atom": 23.82, "magnetic_order": "none", "formation_energy_with_spin_orbit_eV_per_atom": -0.574, "band_gap_with_spin_orbit_eV": 0.0, "states_at_fermi_level_with_spin_orbit_per_eV_per_atom": 0.46, "dimensions_of_bonding": 3, "is_polar": false, "nearest_neighbours_Å": {"Pt–Zn": 2.58, "Ba–Zn": 3.3}, "neighbours": {"Ba": "8 Zn (2 at 3.30 and 6 at 3.48 Å) and 6 Pt at 3.81 Å", "Pt": "6 Zn at 2.58 Å and 6 Ba at 3.81 Å [icosahedron]", "Zn": "3 Pt at 2.58 Å, 3 Zn at 2.70 Å and 4 Ba (1 at 3.30 and 3 at 3.48 Å)"}, "lowest_mixture_of_other_formulas": [{"formula": "BaPtZn", "space_group": "P6_3/mmc", "share_of_atoms": 0.625, "formation_energy_eV_per_atom": -0.738, "structure_is_from": "OQMD"}, {"formula": "BaPt2Zn9", "space_group": "I4_1/amd", "share_of_atoms": 0.25, "formation_energy_eV_per_atom": -0.422, "structure_is_from": "Alexandria"}, {"formula": "BaZn5", "space_group": "Cmcm", "share_of_atoms": 0.125, "formation_energy_eV_per_atom": -0.26, "structure_is_from": "the Materials Project"}], "energy_above_that_mixture_meV_per_atom": 11}, "notes_on_the_results": {"notes": ["The crystal lies 13 meV per atom above another structure of this formula, one built by analogy with a form of BaPtCd₂, in space group Cmcm. That structure has a formation energy of −0.602 eV per atom and 23.5 Å³ per atom, and is listed with 8 atoms in its primitive cell. On its own mesh of k-points, that structure's gap is zero in r²SCAN.", "No lower state came from starting with parallel spins."]}, "run_times": {"relaxation_and_ground_state": ["The learned potential PET-MAD, first guess at the structure, which DFT may not use (4 atoms): 11 s on 4 vCPUs (AMD EPYC).", "Our DFT code, r²SCAN single point, 4 runs (4 atoms): from 6 s (320 k-points, light settings) to 11 s (320 k-points, spin-polarised, light settings) on 4 vCPUs (Intel Xeon), summing to 36 s.", "Our DFT code, r²SCAN relaxation (4 atoms, 500 k-points, 4 steps): 12 s on 4 vCPUs (Intel Xeon).", "Our DFT code, r²SCAN relaxation (4 atoms, 2,560 k-points, 5 steps): 13 s on 16 vCPUs (Intel Xeon).", "Our DFT code, r²SCAN single point with band energies (4 atoms, 500 k-points, bands at 264 k-points): 14 s on 4 vCPUs (Intel Xeon).", "Our DFT code, r²SCAN single point with density of states (4 atoms, 1,568 k-points): 23 s on 4 vCPUs (Intel Xeon).", "Our DFT code, r²SCAN+SOC single point with density of states (4 atoms, 1,568 k-points): 21 s on 16 vCPUs (Intel Xeon).", "Together these used 15 vCPU-minutes."]}}